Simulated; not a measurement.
{"formula": "LaZnSbO", "space_group": "R-3m", "property": "orbital make-up of the electronic states", "method": {"name": "r²SCAN, with Löwdin's projections of the states", "program": "our DFT code", "known_error": "In our tests on 61 crystals, our DFT code and VASP agreed within 0.05 eV on a centre and 1 point on a share nine times in ten, but another choice of orbitals often changes a share by 10 to 60% of itself, and typically moves a centre by 0.1 eV, or by 0.3 for an early metal's d and 0.7 for a metal's p."}, "notes": ["Our DFT code projects the states on free atoms' orbitals, made orthogonal by Löwdin's method, and our own script averages over energy, so counts and shares are approximate.", "A shell's centre is the mean energy of the middle 80% of its filled states, over all its element's atoms, and its marks are the means around their 10% and 90% points. Its count includes its share of the bonds, so a formally empty shell has one too.", "What a shell has below the lowest energy that is counted, as in the 2s bands of N, O and F, is left out, so its count can be short.", "In our tests against measurement (in arXiv:1505.05245 and arXiv:2007.11150), r²SCAN put the d states of Zn and Cd 1.6 to 3.2 eV too high.", "Energies are from the valence-band top, and states are counted down to −12 eV, or −17 for Zn 3d and Sb 5s. A shell may have gaps between its marks, so its centre is a mean and needn't be a level. Weight in a distant band can pull a mark far out, and the centre too.", "The shares of the highest filled and the lowest empty state are means over any states that are degenerate with them. Those within 0.3 eV can differ, since a flatter band nearby can outweigh that state.", "The rest of the states lies in shells that aren't named, such as most elements' outer s, or in no orbital, as between the atoms. At the lowest empty state it is so large that the named shells are a poor description. Most metals' empty p shells aren't projected on, so their neighbours' counts and shares take in part of that weight.", "The d shell of La is wide enough to take in part of the neighbours' states, so its weight in the filled states can be too high.", "The f shell of La is empty in the free atom, so its count is mixed in from other states, and its weight in the filled states depends much on the projection.", "r²SCAN puts the empty f levels of La too low, so their share of the lowest empty states can be too high.", "These states are calculated without spin–orbit coupling, which would split Sb 5p.", "The remaining notes are on the crystal's structure and ground state.", "With spin–orbit coupling a gap in r²SCAN is usually too narrow, so it needn't be nearer the real one than the gap without."], "caution": "The crystal's structure or ground state is in some doubt; see the notes after the results.", "structure": {"cell": {"a": 4.271, "c": 33.594}, "sites": [["La", "6c", 0, 0, 0.1233], ["Zn", "6c", 0, 0, 0.3051], ["Sb", "6c", 0, 0, 0.388], ["O", "6c", 0, 0, 0.1921]], "relaxed_in": "r²SCAN", "starting_structure": "a guess, made by putting other elements into a structure that a learned potential had relaxed, and scaling its cell"}, "values": {"filled_shells": {"La 5d": {"electrons_per_atom": 1.4, "centre_eV": -4.44, "lower_mark_eV": -6.8, "upper_mark_eV": -1.8}, "La 4f": {"electrons_per_atom": 0.2, "centre_eV": -3.44, "lower_mark_eV": -5.0, "upper_mark_eV": -1.1}, "Zn 3d": {"electrons_per_atom": 10.0, "centre_eV": -7.81, "lower_mark_eV": -8.0, "upper_mark_eV": -7.5}, "Sb 5s": {"electrons_per_atom": 1.7, "centre_eV": -9.8, "lower_mark_eV": -10.9, "upper_mark_eV": -5.6}, "Sb 5p": {"electrons_per_atom": 4.4, "centre_eV": -2.85, "lower_mark_eV": -5.8, "upper_mark_eV": -1.2}, "O 2p": {"electrons_per_atom": 4.8, "centre_eV": -4.55, "lower_mark_eV": -5.2, "upper_mark_eV": -3.7}}, "shares_within_0.3_eV_of_the_valence_band_top_percent": {"Sb 5p": 76, "La 5d": 9, "La 4f": 7, "Zn 3d": 3, "O 2p": 2, "the rest": 3}, "shares_within_0.3_eV_of_the_conduction_band_bottom_percent": {"La 5d": 59, "La 4f": 18, "O 2p": 6, "Sb 5p": 1, "Sb 5s": 1, "the rest": 14}, "shares_of_the_highest_filled_state_percent": {"Sb 5p": 78, "La 4f": 9, "La 5d": 5, "Zn 3d": 3, "O 2p": 3, "the rest": 2}, "shares_of_the_lowest_empty_state_percent": {"La 4f": 26, "La 5d": 19, "Sb 5s": 3, "O 2p": 3, "Sb 5p": 1, "the rest": 47}}, "ground_state": {"method": "r²SCAN", "program": "our DFT code", "energy_above_hull_meV_per_atom": 79, "magnetic_order": "none"}, "notes_on_the_results": {"notes": ["The remaining notes are on the crystal's structure and ground state.", "The crystal lies 79 meV per atom above another structure of this formula, one from the Materials Project in space group P4/nmm.", "In r²SCAN, a gap as narrow as this crystal's is often half the real one, or less."]}, "run_times": {"this_property": ["Our DFT code, r²SCAN single point with density of states (8 atoms, 8×8×8 k-mesh, 15×15×15 k-mesh for the density of states): 22 s on 16 vCPUs (AMD EPYC)."]}}